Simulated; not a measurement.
{"formula": "La2TeO6", "space_group": "P2_12_12_1", "property": "spin–orbit splittings at the band edges", "method": {"name": "r²SCAN with spin–orbit coupling", "program": "dft", "known_error": "In our tests on 11 semiconductors with no atom heavier than tellurium, r²SCAN's split-off energies were typically 5% under the measured ones (in Carrier and Wei, arXiv:cond-mat/0403409), while its gaps are usually too narrow, and its spin splittings have had only one test against measurement (Sakano et al., arXiv:1205.3005)."}, "notes": ["The bands, and so the gap, were made self-consistent with spin–orbit coupling, with no atom moved.", "Coordinates of k are in the reciprocal axes of the conventional cell.", "The remaining notes are on the crystal's structure and ground state.", "The gap in r²SCAN is typically 20 to 30% too narrow, by our tests."], "caution": "The crystal's structure or ground state is in some doubt; see the notes after the results.", "values": {"r²SCAN_gap_without_the_coupling_eV": 3.88, "r²SCAN_gap_with_the_coupling_eV": 3.87, "valence_top_at": "near k = (0.25, 0.17, 0)", "conduction_bottom_at": "Γ", "valence_spin_splitting_meV": 11, "conduction_spin_splitting_meV": 0, "conduction_spin_splitting_coefficient_α_eV_Å": "under 0.05"}, "measured": ["Measured: band gap 4.3 eV (powder, diffuse reflectance).", "Measured: optical gap 4.3 eV (roughly, at an unstated temperature, from a diffuse-reflectance Tauc plot, on a powder)."], "structure": {"cell": {"a": 5.527, "b": 9.481, "c": 10.396}, "sites": [["La", "4a", 0.0266, 0.1049, 0.4555], ["La", "4a", 0.0283, 0.2179, 0.8588], ["Te", "4a", 0.0407, 0.496, 0.3603], ["O", "4a", 0.0671, 0.8535, 0.0202], ["O", "4a", 0.1678, 0.9462, 0.2788], ["O", "4a", 0.176, 0.6341, 0.2472], ["O", "4a", 0.2018, 0.6371, 0.8252], ["O", "4a", 0.2157, 0.1115, 0.064], ["O", "4a", 0.2469, 0.5843, 0.491]], "relaxed_in": "r²SCAN", "starting_structure": "a calculated one from the Materials Project"}, "ground_state": {"method": "r²SCAN", "program": "dft", "energy_above_hull_meV_per_atom": 0, "magnetic_order": "none"}, "notes_on_the_results": {"notes": ["Without the coupling, neither edge is a threefold level that lies clear of the other bands, so no split-off energy is given.", "Spins at the valence edge: the band's two branches lie 11 meV apart. The edge is a valley away from the k-points at which time reversal makes them meet, so it has no linear coefficient.", "Spins at the conduction edge: the band's two branches lie within 1 meV of each other. Near Γ they have no splitting that is linear in k, or one with a coefficient under 0.05 eV Å. The fit gives about 0.011, which is too small to be resolved here.", "The remaining notes are on the crystal's structure and ground state.", "Learned potentials relaxed some other structures of this formula and put them higher, and DFT didn't calculate them, so one may still be lower."]}, "run_times": {"this_property": ["r²SCAN+SOC single point with band energies (36 atoms, 24 k-points, with a search for the band edges over many further k-points): 4.5 min on 16 vCPUs (AMD EPYC)."]}}